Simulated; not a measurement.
{"material": "Y(0001) on Al-ended Ti₂AlC(0001) (211 MAX structure)", "family": "metal films on conducting carbides and nitrides", "design": {"metal": "Y(0001)", "substrate": "Ti2AlC(0001):Al"}, "interface": "Y(0001) on Al-ended Ti₂AlC(0001) (211 MAX structure)", "metal_structure": "hcp", "model": "A clean film on a clean face, at 0 K. It is strained to a common cell with at least six of its atoms to a layer, and never to a smaller one or a multiple of that, even where the two lattices match, so it usually meets the face at many different sites. The work of adhesion is the work to part them, or twice the metal's surface energy if that is less. The contact angle follows from it by the Young–Dupré equation.", "method": "r²SCAN+rVV10 with PAW at 450 eV, in the DFT code. The learned potential PET-MAD searched for the face's reconstruction and the film's placing, and DFT relaxed the lowest that it found, with the ceramic's lower half held and the film's outer layers rigid. There is no dipole correction. Each material's crystal and surface energy, and an insulator's band edges, were calculated once beforehand, and aren't among this design's timed runs.", "check_against_measurements": {"summary": "The work of adhesion was compared with published wetting, mostly read at second hand (Samsonov 1980, Xiao 1996, Nicholas 1998, Frage 2002, and others). Nearly all is of liquid drops, whose works were divided by 0.78, the median ratio of the liquids' measured tensions to the calculated surface energies. Only six pairs on these crystals were scored, too few for a verdict. Changes between Ag, Cu, Co and Ni on TiN were 0.89 J/m² off, against 1.68 for predicting none. The one change of substrate was 2.7 J/m² off, against a single doubtful angle for Co on ZrN, so the least change is supported only for a change of metal. On TiN and TiC, Ag, Cu, Co and Sn came out 0.5 to 1.2 J/m² too high. Pairs that reacted in the laboratory or were disputed were left out, though some are allowed here, such as Co on TiC. The angle was not scored, and the height is unchecked. Those six are all on the rock salt structure. Two that were found later, Cu on Mo₂C and Ag on Ti₂SnC, were missed by 0.1 and 0.2 J/m². The second was calculated to wet fully, so its value is just twice silver's surface energy. The other structures are unchecked, as are films of Sb, Bi and compounds.", "properties": {"work of adhesion": {"bar": "missed, with an error in a change of 1.30 J/m² where at most 0.45 was allowed, on 4 independent changes where 8 were needed", "least_change_taken_as_resolved": "1.5 J/m²"}}}, "warnings": ["This face's ending names its highest atoms, or an ionic crystal's highest cation, which needn't make up its whole outer plane."], "work_of_adhesion_J_per_m2": 2.42, "work_to_part_J_per_m2": 2.66, "work_to_part_before_sides_relax_J_per_m2": 2.97, "work_to_part_by_PET_MAD_J_per_m2": 2.47, "given_back_as_sides_relax_J_per_m2": {"film": 0.04, "ceramic": 0.27}, "contact_angle_degrees": 0, "metal_surface_energy_J_per_m2": 1.21, "ceramic_surface_energy_mean_of_both_faces_J_per_m2": 2.33, "first_layer_above_highest_ceramic_atom_angstrom": 2.46, "first_layer_to_nearest_ceramic_atom": {"Y–Al": {"least_angstrom": 2.83, "mean_angstrom": 3.03, "film_atoms": 9, "film_atoms_near_the_least": 9, "near_means_within_angstrom": 0.35}, "Y–Ti": {"least_angstrom": 4.87, "mean_angstrom": 4.96, "film_atoms": 9, "film_atoms_near_the_least": 9, "near_means_within_angstrom": 0.35}, "Y–C": {"least_angstrom": 6.01, "mean_angstrom": 6.12, "film_atoms": 9, "film_atoms_near_the_least": 8, "near_means_within_angstrom": 0.35}}, "in_the_top_angstrom_of_a_cell_of_the_bare_face": "1 Al", "area_angstrom2": 104.7, "film_principal_strains": [-0.0004, -0.0004], "angle_as_laid_between_film_shortest_in_plane_bond_and_face_shortest_repeat_degrees": 13.9, "k_mesh": [3, 3, 1], "crystals": ["Ti₂AlC is indexed in P63/mmc, with a = 3.049 Å, c = 13.687 Å, as DFT relaxed it. It started from the Materials Project's entry mp-12990, which PET-MAD relaxed first."], "structure_relaxed_by_PET_MAD": {"cell_angstrom": [[-3.049, 10.563, 0.0], [-10.673, 2.641, 0.0], [0.0, 0.0, 33.644]], "elements": ["Al", "Al", "Al", "Al", "Al", "Al", "Al", "Al", "Al", "Al", "Al", "Al", "Al", "Ti", "Ti", "Ti", "Ti", "Ti", "Ti", "Ti", "Ti", "Ti", "Ti", "Ti", "Ti", "Ti", "C", "C", "C", "C", "C", "C", "C", "C", "C", "C", "C", "C", "C", "Ti", "Ti", "Ti", "Ti", "Ti", "Ti", "Ti", "Ti", "Ti", "Ti", "Ti", "Ti", "Ti", "Al", "Al", "Al", "Al", "Al", "Al", "Al", "Al", "Al", "Al", "Al", "Al", "Al", "Ti", "Ti", "Ti", "Ti", "Ti", "Ti", "Ti", "Ti", "Ti", "Ti", "Ti", "Ti", "Ti", "C", "C", "C", "C", "C", "C", "C", "C", "C", "C", "C", "C", "C", "Ti", "Ti", "Ti", "Ti", "Ti", "Ti", "Ti", "Ti", "Ti", "Ti", "Ti", "Ti", "Ti", "Y", "Y", "Y", "Y", "Y", "Y", "Y", "Y", "Y", "Y", "Y", "Y", "Y", "Y", "Y", "Y", "Y", "Y", "Y", "Y", "Y", "Y", "Y", "Y", "Y", "Y", "Y", "Y", "Y", "Y", "Y", "Y", "Y", "Y", "Y", "Y"], "positions_angstrom": [[-4.948, 6.152, 16.933], [-12.185, 8.948, 16.987], [-9.023, 8.705, 16.984], [-3.264, 3.883, 16.897], [-10.809, 6.098, 16.986], [-7.847, 5.806, 16.894], [-1.384, 0.822, 17.007], [-8.944, 3.195, 16.937], [-6.099, 3.532, 16.579], [-3.167, 8.699, 17.007], [-10.25, 11.437, 16.901], [-7.45, 11.781, 16.941], [-6.128, 8.947, 17.011], [-3.08, 7.013, 14.679], [-10.655, 9.674, 14.647], [-7.634, 9.72, 14.681], [-1.531, 4.42, 14.647], [-9.167, 7.027, 14.645], [-6.158, 7.038, 14.652], [-10.636, 4.387, 14.682], [-7.634, 4.37, 14.549], [-4.598, 4.422, 14.548], [-12.169, 12.274, 14.651], [-6.07, 1.768, 14.552], [-3.025, 1.809, 14.653], [-4.576, 9.68, 14.69], [-12.204, 10.542, 13.507], [-9.139, 10.556, 13.468], [-6.092, 10.576, 13.522], [-10.675, 7.92, 13.499], [-7.638, 7.935, 13.507], [-4.593, 7.919, 13.52], [-9.16, 5.274, 13.467], [-6.119, 5.293, 13.43], [-3.05, 5.29, 13.467], [-7.627, 2.616, 13.431], [-4.555, 2.648, 13.43], [-1.507, 2.642, 13.508], [0.008, -0.017, 13.521], [-4.582, 6.182, 12.325], [-12.199, 8.803, 12.342], [-9.147, 8.799, 12.342], [-3.028, 3.523, 12.32], [-10.678, 6.158, 12.342], [-7.641, 6.177, 12.319], [-1.515, 0.873, 12.365], [-9.167, 3.502, 12.326], [-6.101, 3.518, 12.282], [-3.061, 8.792, 12.365], [-10.682, 11.419, 12.32], [-7.603, 11.434, 12.326], [-6.103, 8.813, 12.365], [-3.049, 7.042, 10.059], [-10.673, 9.683, 10.059], [-7.624, 9.683, 10.059], [-1.525, 4.401, 10.059], [-9.148, 7.042, 10.059], [-6.099, 7.042, 10.059], [-10.673, 4.401, 10.059], [-7.624, 4.401, 10.059], [-4.574, 4.401, 10.059], [-12.198, 12.324, 10.059], [-6.099, 1.761, 10.059], [-3.049, 1.761, 10.059], [-4.574, 9.683, 10.059], [-4.575, 6.161, 7.792], [-12.198, 8.802, 7.792], [-9.149, 8.802, 7.792], [-3.05, 3.52, 7.792], [-10.674, 6.161, 7.792], [-7.624, 6.161, 7.792], [-1.525, 0.88, 7.792], [-9.149, 3.52, 7.792], [-6.1, 3.52, 7.792], [-3.05, 8.802, 7.792], [-10.674, 11.443, 7.792], [-7.624, 11.443, 7.792], [-6.1, 8.802, 7.792], [-12.198, 10.563, 6.618], [-9.149, 10.563, 6.618], [-6.099, 10.563, 6.618], [-10.674, 7.922, 6.618], [-7.624, 7.922, 6.618], [-4.575, 7.922, 6.618], [-9.149, 5.281, 6.618], [-6.099, 5.281, 6.618], [-3.05, 5.281, 6.618], [-7.624, 2.641, 6.618], [-4.575, 2.641, 6.618], [-1.525, 2.641, 6.618], [-3.05, 10.563, 6.618], [-3.05, 7.042, 5.5], [-10.674, 9.683, 5.5], [-7.624, 9.683, 5.5], [-1.525, 4.401, 5.5], [-9.149, 7.042, 5.5], [-6.099, 7.042, 5.5], [-10.674, 4.401, 5.5], [-7.624, 4.401, 5.5], [-4.575, 4.401, 5.5], [-12.198, 12.324, 5.5], [-6.099, 1.761, 5.5], [-3.05, 1.761, 5.5], [-4.575, 9.683, 5.5], [-12.758, 15.061, 19.53], [-9.138, 14.054, 19.444], [-16.22, 15.727, 19.473], [-11.804, 11.454, 19.475], [-8.178, 10.443, 19.532], [-15.238, 12.315, 19.64], [-13.714, 18.477, 19.544], [-10.073, 17.68, 19.48], [-17.156, 19.355, 19.53], [-14.715, 14.383, 22.444], [-11.164, 13.501, 22.376], [-7.618, 12.608, 22.377], [-13.703, 10.838, 22.445], [-10.179, 9.979, 22.419], [-6.606, 9.091, 22.444], [-15.73, 17.862, 22.418], [-12.16, 17.038, 22.419], [-8.616, 16.122, 22.377], [-12.686, 14.959, 25.302], [-9.129, 14.079, 25.302], [-16.244, 15.84, 25.302], [-11.67, 11.438, 25.302], [-8.112, 10.558, 25.302], [-15.228, 12.318, 25.302], [-13.703, 18.48, 25.302], [-10.145, 17.6, 25.302], [-17.26, 19.361, 25.302], [-14.719, 14.372, 28.144], [-11.162, 13.492, 28.144], [-7.604, 12.612, 28.144], [-13.703, 10.851, 28.144], [-10.145, 9.971, 28.144], [-6.588, 9.091, 28.144], [-15.736, 17.894, 28.144], [-12.178, 17.013, 28.144], [-8.62, 16.133, 28.144]]}, "structure_relaxed_by_DFT": {"cell_angstrom": [[-3.049, 10.563, 0.0], [-10.673, 2.641, 0.0], [0.0, 0.0, 33.644]], "elements": ["Al", "Al", "Al", "Al", "Al", "Al", "Al", "Al", "Al", "Al", "Al", "Al", "Al", "Ti", "Ti", "Ti", "Ti", "Ti", "Ti", "Ti", "Ti", "Ti", "Ti", "Ti", "Ti", "Ti", "C", "C", "C", "C", "C", "C", "C", "C", "C", "C", "C", "C", "C", "Ti", "Ti", "Ti", "Ti", "Ti", "Ti", "Ti", "Ti", "Ti", "Ti", "Ti", "Ti", "Ti", "Al", "Al", "Al", "Al", "Al", "Al", "Al", "Al", "Al", "Al", "Al", "Al", "Al", "Ti", "Ti", "Ti", "Ti", "Ti", "Ti", "Ti", "Ti", "Ti", "Ti", "Ti", "Ti", "Ti", "C", "C", "C", "C", "C", "C", "C", "C", "C", "C", "C", "C", "C", "Ti", "Ti", "Ti", "Ti", "Ti", "Ti", "Ti", "Ti", "Ti", "Ti", "Ti", "Ti", "Ti", "Y", "Y", "Y", "Y", "Y", "Y", "Y", "Y", "Y", "Y", "Y", "Y", "Y", "Y", "Y", "Y", "Y", "Y", "Y", "Y", "Y", "Y", "Y", "Y", "Y", "Y", "Y", "Y", "Y", "Y", "Y", "Y", "Y", "Y", "Y", "Y"], "positions_angstrom": [[-5.072, 6.156, 16.98], [-12.139, 9.034, 16.999], [-8.969, 8.635, 16.998], [-3.255, 4.019, 16.911], [-10.898, 6.088, 16.998], [-7.94, 5.738, 16.907], [-1.324, 0.795, 17.032], [-8.877, 3.09, 16.975], [-6.096, 3.526, 16.563], [-3.214, 8.666, 17.033], [-10.133, 11.374, 16.912], [-7.38, 11.892, 16.979], [-6.13, 9.016, 17.033], [-3.081, 6.999, 14.69], [-10.649, 9.666, 14.634], [-7.643, 9.732, 14.69], [-1.521, 4.428, 14.634], [-9.173, 7.028, 14.634], [-6.17, 7.047, 14.66], [-10.619, 4.392, 14.689], [-7.63, 4.368, 14.537], [-4.597, 4.423, 14.538], [-12.165, 12.257, 14.659], [-6.067, 1.77, 14.539], [-3.007, 1.82, 14.66], [-4.573, 9.681, 14.689], [-12.206, 10.531, 13.513], [-9.139, 10.558, 13.465], [-6.087, 10.584, 13.537], [-10.672, 7.922, 13.486], [-7.645, 7.946, 13.514], [-4.597, 7.92, 13.537], [-9.156, 5.275, 13.464], [-6.122, 5.301, 13.432], [-3.049, 5.29, 13.464], [-7.628, 2.608, 13.432], [-4.543, 2.651, 13.433], [-1.492, 2.648, 13.513], [0.014, -0.022, 13.536], [-4.584, 6.19, 12.334], [-12.2, 8.807, 12.34], [-9.142, 8.802, 12.341], [-3.022, 3.524, 12.324], [-10.675, 6.156, 12.34], [-7.64, 6.182, 12.324], [-1.508, 0.876, 12.377], [-9.168, 3.496, 12.334], [-6.098, 3.52, 12.285], [-3.06, 8.789, 12.377], [-10.682, 11.417, 12.324], [-7.592, 11.437, 12.334], [-6.103, 8.818, 12.377], [-3.049, 7.042, 10.059], [-10.673, 9.683, 10.059], [-7.624, 9.683, 10.059], [-1.525, 4.401, 10.059], [-9.148, 7.042, 10.059], [-6.099, 7.042, 10.059], [-10.673, 4.401, 10.059], [-7.624, 4.401, 10.059], [-4.574, 4.401, 10.059], [-12.198, 12.324, 10.059], [-6.099, 1.761, 10.059], [-3.049, 1.761, 10.059], [-4.574, 9.683, 10.059], [-4.575, 6.161, 7.792], [-12.198, 8.802, 7.792], [-9.149, 8.802, 7.792], [-3.05, 3.52, 7.792], [-10.674, 6.161, 7.792], [-7.624, 6.161, 7.792], [-1.525, 0.88, 7.792], [-9.149, 3.52, 7.792], [-6.1, 3.52, 7.792], [-3.05, 8.802, 7.792], [-10.674, 11.443, 7.792], [-7.624, 11.443, 7.792], [-6.1, 8.802, 7.792], [-12.198, 10.563, 6.618], [-9.149, 10.563, 6.618], [-6.099, 10.563, 6.618], [-10.674, 7.922, 6.618], [-7.624, 7.922, 6.618], [-4.575, 7.922, 6.618], [-9.149, 5.281, 6.618], [-6.099, 5.281, 6.618], [-3.05, 5.281, 6.618], [-7.624, 2.641, 6.618], [-4.575, 2.641, 6.618], [-1.525, 2.641, 6.618], [-3.05, 10.563, 6.618], [-3.05, 7.042, 5.5], [-10.674, 9.683, 5.5], [-7.624, 9.683, 5.5], [-1.525, 4.401, 5.5], [-9.149, 7.042, 5.5], [-6.099, 7.042, 5.5], [-10.674, 4.401, 5.5], [-7.624, 4.401, 5.5], [-4.575, 4.401, 5.5], [-12.198, 12.324, 5.5], [-6.099, 1.761, 5.5], [-3.05, 1.761, 5.5], [-4.575, 9.683, 5.5], [-12.768, 15.051, 19.505], [-9.136, 14.08, 19.389], [-16.169, 15.76, 19.443], [-11.795, 11.407, 19.445], [-8.166, 10.453, 19.506], [-15.239, 12.318, 19.674], [-13.713, 18.481, 19.55], [-10.128, 17.718, 19.445], [-17.155, 19.378, 19.509], [-14.714, 14.39, 22.451], [-11.166, 13.489, 22.344], [-7.608, 12.616, 22.345], [-13.701, 10.833, 22.452], [-10.171, 9.979, 22.427], [-6.616, 9.093, 22.452], [-15.739, 17.874, 22.428], [-12.169, 17.026, 22.427], [-8.632, 16.133, 22.345], [-12.691, 14.958, 25.254], [-9.133, 14.078, 25.254], [-16.249, 15.838, 25.254], [-11.674, 11.437, 25.254], [-8.117, 10.556, 25.254], [-15.232, 12.317, 25.254], [-13.708, 18.479, 25.254], [-10.15, 17.599, 25.254], [-17.265, 19.359, 25.254], [-14.724, 14.371, 28.096], [-11.166, 13.491, 28.096], [-7.609, 12.61, 28.096], [-13.708, 10.85, 28.096], [-10.15, 9.97, 28.096], [-6.592, 9.089, 28.096], [-15.74, 17.892, 28.096], [-12.183, 17.012, 28.096], [-8.625, 16.131, 28.096]]}, "work_of_adhesion_is_capped": "The calculated work to part is larger than the metal's own work of cohesion, so the work of adhesion is the latter. The work to part is the interface's, and a margin of under about 0.1 J/m² doesn't settle which would break first.", "run_times": ["search of a film's placings with PET-MAD (140 atoms): 72 s on 16 vCPUs (AMD EPYC).", "r²SCAN+rVV10 relaxation of a slab, 5 runs (36 to 140 atoms): 34 to 599 s each on 16 vCPUs (AMD EPYC)."]}